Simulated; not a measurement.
{"material": "amorphous Ga₀.₈Si₀.₂O₁.₁₆N₀.₂₉ on GaN", "family": "amorphous insulators on GaN and silicon carbide", "design": {"channel": "GaN", "host": "Ga", "guest": "Si", "share": 0.2, "nitrogen": 0.2}, "what": "one periodic stack of amorphous Ga₀.₈Si₀.₂O₁.₁₆N₀.₂₉ and GaN(0001), with two interfaces", "formula": "Ga164H18N138O70Si11", "method": "Quenched from the melt with the learned potential PET-MAD, and partly relaxed in r²SCAN with the channel's inner planes held. The barriers use this stack's line-up, HSE06 edges for the channel, and dielectric-dependent PBE0 edges for the vibrating glass. The channel is two mirrored halves, whose backs are capped with hydrogen and face each other across a gap.", "check_against_measurements": {"summary": "Barriers for holes were compared with 18 photoemission values from three groups, mostly of simple oxides on GaN. A change of insulator within one group's values was 0.63 eV off, against 1.03 eV for predicting no change, but among the metal oxides alone it was hardly better than predicting no change. Barriers for electrons failed the same check (1.6 eV off, no better than no change), and oxynitrides, the interface's own dipole and the other properties are unchecked.", "properties": {"barrier for holes": {"bar": "missed, with an error in a change of 0.63 eV, where 0.5 was allowed and predicting no change gives 1.03", "least_change_taken_as_resolved": "0.65 eV"}}, "failed": {"barrier for electrons": "an error in a change of 1.63 eV, against a bar of 0.50 and 1.60 for predicting no change"}}, "known_limit": "Against 12 measured cases on GaN and SiC, ten of this method's conduction edges were within about 0.8 eV, as often high as low. MgO's was about 3 eV too low, and that of an oxide of Al and Ti 1.5 eV too high. So a change in the barrier for electrons between insulators was no better than predicting none.", "caveats": ["By our own rule, a cell is partly crystallised if its cations' strongest Bragg peak is over half a perfect crystal's. Glassy ones have 0.15 to 0.4 of it, and some lie between.", "The hybrid's gaps of these glasses can miss those of real films by about 2 eV either way. Silica's is 9.9 eV against a measured 8.9 (Afanas'ev and Stesmans, 2000), and MgO's barriers on GaN are 2.3 eV for holes and 0.1 for electrons, against a measured 1.2 and 2.8 (Supardan and colleagues, 2019)."], "against_photoemission": "This very pair wasn't compared. In the check's Ga₂O₃ on GaN, the insulator's conduction edge over the channel's valence edge is 0.38 eV below one group's measured value, and the barrier for holes is within 0.1 eV of one group's measured value. Nitrogen moves the valence edge, and this design may miss by another amount.", "quench_ps": 14.4, "partly_crystallised": false, "strongest_bragg_peak_of_the_cations": 0.273, "barriers_ev": {"electrons": 1.006, "holes": 0.186}, "r2scan_gap_at_one_k_point_ev": 0.605, "largest_force_left_ev_angstrom": 0.034, "structure_from_learned_potential": {"lattice_angstrom": [[9.567, 5.524, 0.0], [-9.567, 5.524, 0.0], [0.0, 0.0, 48.809]], "sites_fractional": [["Ga", 0.0022, 0.5011, 0.573], ["Ga", 0.1742, 0.8361, 0.5737], ["Ga", 0.9993, 0.9944, 0.576], ["Ga", 0.165, 0.3297, 0.5755], ["Ga", 0.3399, 0.6644, 0.5749], ["Ga", 0.3354, 0.1704, 0.5732], ["Ga", 0.4972, 0.4948, 0.5764], ["Ga", 0.6686, 0.8391, 0.5743], ["Ga", 0.5051, 0.0009, 0.5725], ["Ga", 0.6695, 0.3366, 0.575], ["Ga", 0.8425, 0.6693, 0.5767], ["Ga", 0.8394, 0.1691, 0.574], ["N", 0.1735, 0.668, 0.5619], ["N", 0.3384, 0.0039, 0.5612], ["N", 0.1641, 0.1626, 0.5619], ["N", 0.3322, 0.4958, 0.5618], ["N", 0.5009, 0.8317, 0.5609], ["N", 0.5024, 0.3352, 0.5613], ["N", 0.6689, 0.6665, 0.5647], ["N", 0.8376, 0.0005, 0.5612], ["N", 0.6721, 0.1699, 0.5616], ["N", 0.8369, 0.5039, 0.5612], ["N", 0.005, 0.8333, 0.5615], ["N", 0.0037, 0.3355, 0.5614], ["Ga", 0.1679, 0.6669, 0.5216], ["Ga", 0.3337, 0.0006, 0.5212], ["Ga", 0.1656, 0.1658, 0.5218], ["Ga", 0.333, 0.4991, 0.5219], ["Ga", 0.4999, 0.8326, 0.5211], ["Ga", 0.5006, 0.3341, 0.5216], ["Ga", 0.6671, 0.6661, 0.5228], ["Ga", 0.8343, 0.0, 0.5215], ["Ga", 0.6679, 0.1679, 0.5216], ["Ga", 0.8336, 0.501, 0.5216], ["Ga", 0.0001, 0.8333, 0.5217], ["Ga", 0.0008, 0.3335, 0.5215], ["N", 0.0, 0.5, 0.5085], ["N", 0.1667, 0.8333, 0.5085], ["N", 0.0, 0.0, 0.5085], ["N", 0.1667, 0.3333, 0.5085], ["N", 0.3333, 0.6667, 0.5085], ["N", 0.3333, 0.1667, 0.5085], ["N", 0.5, 0.5, 0.5085], ["N", 0.6667, 0.8333, 0.5085], ["N", 0.5, 0.0, 0.5085], ["N", 0.6667, 0.3333, 0.5085], ["N", 0.8333, 0.6667, 0.5085], ["N", 0.8333, 0.1667, 0.5085], ["Ga", 0.0, 0.5, 0.4684], ["Ga", 0.1667, 0.8333, 0.4684], ["Ga", 0.0, 0.0, 0.4684], ["Ga", 0.1667, 0.3333, 0.4684], ["Ga", 0.3333, 0.6667, 0.4684], ["Ga", 0.3333, 0.1667, 0.4684], ["Ga", 0.5, 0.5, 0.4684], ["Ga", 0.6667, 0.8333, 0.4684], ["Ga", 0.5, 0.0, 0.4684], ["Ga", 0.6667, 0.3333, 0.4684], ["Ga", 0.8333, 0.6667, 0.4684], ["Ga", 0.8333, 0.1667, 0.4684], ["N", 0.1667, 0.6667, 0.4553], ["N", 0.3333, 1.0, 0.4553], ["N", 0.1667, 0.1667, 0.4553], ["N", 0.3333, 0.5, 0.4553], ["N", 0.5, 0.8333, 0.4553], ["N", 0.5, 0.3333, 0.4553], ["N", 0.6667, 0.6667, 0.4553], ["N", 0.8333, 1.0, 0.4553], ["N", 0.6667, 0.1667, 0.4553], ["N", 0.8333, 0.5, 0.4553], ["N", 0.0, 0.8333, 0.4553], ["N", 1.0, 0.3333, 0.4553], ["Ga", 0.1667, 0.6667, 0.4152], ["Ga", 0.3333, 1.0, 0.4152], ["Ga", 0.1667, 0.1667, 0.4152], ["Ga", 0.3333, 0.5, 0.4152], ["Ga", 0.5, 0.8333, 0.4152], ["Ga", 0.5, 0.3333, 0.4152], ["Ga", 0.6667, 0.6667, 0.4152], ["Ga", 0.8333, 1.0, 0.4152], ["Ga", 0.6667, 0.1667, 0.4152], ["Ga", 0.8333, 0.5, 0.4152], ["Ga", 0.0, 0.8333, 0.4152], ["Ga", 1.0, 0.3333, 0.4152], ["N", 0.0, 0.5, 0.4021], ["N", 0.1667, 0.8333, 0.4021], ["N", 0.0, 0.0, 0.4021], ["N", 0.1667, 0.3333, 0.4021], ["N", 0.3333, 0.6667, 0.4021], ["N", 0.3333, 0.1667, 0.4021], ["N", 0.5, 0.5, 0.4021], ["N", 0.6667, 0.8333, 0.4021], ["N", 0.5, 0.0, 0.4021], ["N", 0.6667, 0.3333, 0.4021], ["N", 0.8333, 0.6667, 0.4021], ["N", 0.8333, 0.1667, 0.4021], ["Ga", 0.0, 0.5, 0.362], ["Ga", 0.1667, 0.8333, 0.362], ["Ga", 0.0, 0.0, 0.362], ["Ga", 0.1667, 0.3333, 0.362], ["Ga", 0.3333, 0.6667, 0.362], ["Ga", 0.3333, 0.1667, 0.362], ["Ga", 0.5, 0.5, 0.362], ["Ga", 0.6667, 0.8333, 0.362], ["Ga", 0.5, 0.0, 0.362], ["Ga", 0.6667, 0.3333, 0.362], ["Ga", 0.8333, 0.6667, 0.362], ["Ga", 0.8333, 0.1667, 0.362], ["N", 0.1667, 0.6667, 0.3489], ["N", 0.3333, 1.0, 0.3489], ["N", 0.1667, 0.1667, 0.3489], ["N", 0.3333, 0.5, 0.3489], ["N", 0.5, 0.8333, 0.3489], ["N", 0.5, 0.3333, 0.3489], ["N", 0.6667, 0.6667, 0.3489], ["N", 0.8333, 1.0, 0.3489], ["N", 0.6667, 0.1667, 0.3489], ["N", 0.8333, 0.5, 0.3489], ["N", 0.0, 0.8333, 0.3489], ["N", 1.0, 0.3333, 0.3489], ["H", 0.3333, 1.0, 0.328], ["H", 0.1667, 0.1667, 0.328], ["H", 0.3333, 0.5, 0.328], ["H", 0.5, 0.8333, 0.328], ["H", 0.6667, 0.6667, 0.328], ["H", 0.6667, 0.1667, 0.328], ["H", 0.8333, 0.5, 0.328], ["H", 0.0, 0.8333, 0.328], ["H", 1.0, 0.3333, 0.328], ["Ga", 0.9961, 0.4959, 0.0016], ["Ga", 0.1643, 0.831, 0.9994], ["Ga", 0.9967, 0.9921, 0.9985], ["Ga", 0.1613, 0.3259, 0.0013], ["Ga", 0.3287, 0.6619, 0.9988], ["Ga", 0.3299, 0.1634, 0.0009], ["Ga", 0.498, 0.4945, 0.0025], ["Ga", 0.6667, 0.828, 0.0011], ["Ga", 0.5036, 0.0012, 0.9989], ["Ga", 0.666, 0.3323, 0.0016], ["Ga", 0.8331, 0.6598, 0.9986], ["Ga", 0.8328, 0.1596, 0.0008], ["N", 0.1656, 0.6645, 0.0123], ["N", 0.3347, 0.9964, 0.0125], ["N", 0.1617, 0.1593, 0.0136], ["N", 0.3295, 0.4962, 0.013], ["N", 0.4982, 0.8306, 0.0116], ["N", 0.4975, 0.3282, 0.0142], ["N", 0.6676, 0.6618, 0.0132], ["N", 0.832, 0.9936, 0.0133], ["N", 0.6677, 0.1648, 0.0128], ["N", 0.8314, 0.4972, 0.0141], ["N", 0.9971, 0.8274, 0.0127], ["N", 0.9963, 0.3287, 0.0139], ["Ga", 0.167, 0.667, 0.0529], ["Ga", 0.3336, 0.9994, 0.0529], ["Ga", 0.1657, 0.1652, 0.0533], ["Ga", 0.3325, 0.4997, 0.0533], ["Ga", 0.4996, 0.8332, 0.0527], ["Ga", 0.4995, 0.3323, 0.0539], ["Ga", 0.668, 0.6664, 0.0533], ["Ga", 0.834, 0.9993, 0.0533], ["Ga", 0.6668, 0.1662, 0.0532], ["Ga", 0.8332, 0.5004, 0.0537], ["Ga", 0.9995, 0.8327, 0.0528], ["Ga", 0.9995, 0.3327, 0.0536], ["N", 0.0, 0.5, 0.0663], ["N", 0.1667, 0.8333, 0.0663], ["N", 0.0, 0.0, 0.0663], ["N", 0.1667, 0.3333, 0.0663], ["N", 0.3333, 0.6667, 0.0663], ["N", 0.3333, 0.1667, 0.0663], ["N", 0.5, 0.5, 0.0663], ["N", 0.6667, 0.8333, 0.0663], ["N", 0.5, 0.0, 0.0663], ["N", 0.6667, 0.3333, 0.0663], ["N", 0.8333, 0.6667, 0.0663], ["N", 0.8333, 0.1667, 0.0663], ["Ga", 0.0, 0.5, 0.1064], ["Ga", 0.1667, 0.8333, 0.1064], ["Ga", 0.0, 0.0, 0.1064], ["Ga", 0.1667, 0.3333, 0.1064], ["Ga", 0.3333, 0.6667, 0.1064], ["Ga", 0.3333, 0.1667, 0.1064], ["Ga", 0.5, 0.5, 0.1064], ["Ga", 0.6667, 0.8333, 0.1064], ["Ga", 0.5, 0.0, 0.1064], ["Ga", 0.6667, 0.3333, 0.1064], ["Ga", 0.8333, 0.6667, 0.1064], ["Ga", 0.8333, 0.1667, 0.1064], ["N", 0.1667, 0.6667, 0.1195], ["N", 0.3333, 1.0, 0.1195], ["N", 0.1667, 0.1667, 0.1195], ["N", 0.3333, 0.5, 0.1195], ["N", 0.5, 0.8333, 0.1195], ["N", 0.5, 0.3333, 0.1195], ["N", 0.6667, 0.6667, 0.1195], ["N", 0.8333, 1.0, 0.1195], ["N", 0.6667, 0.1667, 0.1195], ["N", 0.8333, 0.5, 0.1195], ["N", 0.0, 0.8333, 0.1195], ["N", 1.0, 0.3333, 0.1195], ["Ga", 0.1667, 0.6667, 0.1596], ["Ga", 0.3333, 1.0, 0.1596], ["Ga", 0.1667, 0.1667, 0.1596], ["Ga", 0.3333, 0.5, 0.1596], ["Ga", 0.5, 0.8333, 0.1596], ["Ga", 0.5, 0.3333, 0.1596], ["Ga", 0.6667, 0.6667, 0.1596], ["Ga", 0.8333, 1.0, 0.1596], ["Ga", 0.6667, 0.1667, 0.1596], ["Ga", 0.8333, 0.5, 0.1596], ["Ga", 0.0, 0.8333, 0.1596], ["Ga", 1.0, 0.3333, 0.1596], ["N", 0.0, 0.5, 0.1727], ["N", 0.1667, 0.8333, 0.1727], ["N", 0.0, 0.0, 0.1727], ["N", 0.1667, 0.3333, 0.1727], ["N", 0.3333, 0.6667, 0.1727], ["N", 0.3333, 0.1667, 0.1727], ["N", 0.5, 0.5, 0.1727], ["N", 0.6667, 0.8333, 0.1727], ["N", 0.5, 0.0, 0.1727], ["N", 0.6667, 0.3333, 0.1727], ["N", 0.8333, 0.6667, 0.1727], ["N", 0.8333, 0.1667, 0.1727], ["Ga", 0.0, 0.5, 0.2128], ["Ga", 0.1667, 0.8333, 0.2128], ["Ga", 0.0, 0.0, 0.2128], ["Ga", 0.1667, 0.3333, 0.2128], ["Ga", 0.3333, 0.6667, 0.2128], ["Ga", 0.3333, 0.1667, 0.2128], ["Ga", 0.5, 0.5, 0.2128], ["Ga", 0.6667, 0.8333, 0.2128], ["Ga", 0.5, 0.0, 0.2128], ["Ga", 0.6667, 0.3333, 0.2128], ["Ga", 0.8333, 0.6667, 0.2128], ["Ga", 0.8333, 0.1667, 0.2128], ["N", 0.1667, 0.6667, 0.226], ["N", 0.3333, 1.0, 0.226], ["N", 0.1667, 0.1667, 0.226], ["N", 0.3333, 0.5, 0.226], ["N", 0.5, 0.8333, 0.226], ["N", 0.5, 0.3333, 0.226], ["N", 0.6667, 0.6667, 0.226], ["N", 0.8333, 1.0, 0.226], ["N", 0.6667, 0.1667, 0.226], ["N", 0.8333, 0.5, 0.226], ["N", 0.0, 0.8333, 0.226], ["N", 1.0, 0.3333, 0.226], ["H", 0.3333, 1.0, 0.2469], ["H", 0.1667, 0.1667, 0.2469], ["H", 0.3333, 0.5, 0.2469], ["H", 0.5, 0.8333, 0.2469], ["H", 0.6667, 0.6667, 0.2469], ["H", 0.6667, 0.1667, 0.2469], ["H", 0.8333, 0.5, 0.2469], ["H", 0.0, 0.8333, 0.2469], ["H", 1.0, 0.3333, 0.2469], ["O", 0.5074, 0.0005, 0.6105], ["Ga", 0.1394, 0.1436, 0.6951], ["Ga", 0.8776, 0.8661, 0.877], ["Ga", 0.3428, 0.1887, 0.8975], ["N", 0.3506, 0.8501, 0.8074], ["O", 0.7878, 0.9746, 0.8674], ["O", 0.5232, 0.7425, 0.8694], ["O", 0.9917, 0.2507, 0.8729], ["Ga", 0.2983, 0.7087, 0.6834], ["Ga", 0.1782, 0.6623, 0.6243], ["O", 0.0073, 0.5193, 0.6112], ["O", 0.9735, 0.5285, 0.8735], ["N", 0.1412, 0.5561, 0.7771], ["O", 0.1315, 0.7576, 0.7399], ["Si", 0.6252, 0.4342, 0.8883], ["Ga", 0.2987, 0.2977, 0.632], ["N", 0.2073, 0.995, 0.8113], ["O", 0.4453, 0.3965, 0.817], ["N", 0.1832, 0.188, 0.9095], ["Si", 0.9685, 0.6617, 0.727], ["N", 0.6582, 0.679, 0.6535], ["O", 0.6872, 0.9804, 0.9191], ["O", 0.1967, 0.016, 0.7053], ["O", 0.298, 0.3078, 0.7087], ["Si", 0.6904, 0.2616, 0.6746], ["O", 0.4945, 0.1436, 0.8128], ["Ga", 0.9902, 0.3302, 0.9461], ["N", 0.8227, 0.3044, 0.9232], ["O", 0.5122, 0.0333, 0.9595], ["Ga", 0.1539, 0.1548, 0.9467], ["O", 0.6339, 0.3638, 0.8601], ["N", 0.5141, 0.321, 0.9114], ["Ga", 0.7834, 0.1382, 0.7952], ["O", 0.5888, 0.5566, 0.8814], ["Ga", 0.2369, 0.6444, 0.7464], ["O", 0.0302, 0.0382, 0.8583], ["Ga", 0.737, 0.8248, 0.7934], ["N", 0.8904, 0.8628, 0.8124], ["O", 0.7416, 0.7897, 0.7507], ["O", 0.8559, 0.6465, 0.9606], ["O", 0.6646, 0.8072, 0.9625], ["Si", 0.3597, 0.0104, 0.7989], ["O", 0.4527, 0.7186, 0.6687], ["O", 0.1219, 0.2923, 0.964], ["O", 0.4943, 0.9851, 0.878], ["O", 0.6812, 0.3663, 0.6114], ["Ga", 0.6207, 0.8714, 0.7443], ["Ga", 0.1714, 0.6998, 0.8038], ["O", 0.3274, 0.0172, 0.9116], ["O", 0.2698, 0.5853, 0.712], ["O", 0.9761, 0.4736, 0.9642], ["Ga", 0.8145, 0.9478, 0.9408], ["O", 0.6667, 0.8649, 0.6122], ["O", 0.3629, 0.0197, 0.7649], ["O", 0.2848, 0.8545, 0.693], ["N", 0.0707, 0.9913, 0.756], ["Ga", 0.2446, 0.4279, 0.6929], ["Si", 0.4634, 0.5905, 0.8824], ["Ga", 0.945, 0.3766, 0.892], ["O", 0.6703, 0.8988, 0.7074], ["O", 0.8525, 0.1611, 0.6117], ["O", 0.336, 0.6548, 0.6138], ["N", 0.9803, 0.9582, 0.6164], ["Ga", 0.8371, 0.5003, 0.6268], ["Ga", 0.9933, 0.4554, 0.6804], ["O", 0.9567, 0.0595, 0.7089], ["Ga", 0.2101, 0.9572, 0.7437], ["Ga", 0.4898, 0.2769, 0.8351], ["Ga", 0.786, 0.8083, 0.6298], ["Ga", 0.8742, 0.6877, 0.8254], ["Ga", 0.9923, 0.1296, 0.6326], ["O", 0.444, 0.4687, 0.6133], ["O", 0.6243, 0.1331, 0.6536], ["O", 0.5009, 0.4942, 0.964], ["Ga", 0.8149, 0.0806, 0.6919], ["O", 0.8262, 0.1354, 0.9624], ["O", 0.6602, 0.3515, 0.9636], ["N", 0.1899, 0.8451, 0.6138], ["N", 0.6725, 0.9546, 0.7811], ["O", 0.076, 0.8565, 0.6604], ["O", 0.8302, 0.4066, 0.6604], ["Ga", 0.5071, 0.6514, 0.9496], ["O", 0.3085, 0.7737, 0.9074], ["O", 0.8222, 0.2971, 0.7804], ["O", 0.8591, 0.8519, 0.9145], ["N", 0.9897, 0.9797, 0.9588], ["O", 0.1478, 0.6033, 0.6603], ["N", 0.891, 0.7197, 0.8635], ["Ga", 0.2571, 0.613, 0.9242], ["Ga", 0.6823, 0.5922, 0.744], ["Ga", 0.9244, 0.9054, 0.7323], ["O", 0.5855, 0.3139, 0.6861], ["O", 0.779, 0.5216, 0.9051], ["O", 0.215, 0.8819, 0.8672], ["Ga", 0.485, 0.3998, 0.6916], ["O", 0.0231, 0.7203, 0.9137], ["O", 0.3764, 0.439, 0.6637], ["Ga", 0.3697, 0.029, 0.6254], ["O", 0.1447, 0.2879, 0.6131], ["Si", 0.2229, 0.9416, 0.6785], ["N", 0.3289, 0.1706, 0.9617], ["O", 0.7718, 0.2189, 0.6979], ["Ga", 0.9848, 0.8119, 0.941], ["O", 0.7089, 0.5801, 0.8067], ["O", 0.8416, 0.5782, 0.7495], ["O", 0.8917, 0.1438, 0.8239], ["O", 0.1715, 0.8533, 0.9614], ["O", 0.339, 0.1713, 0.6116], ["O", 0.5468, 0.6836, 0.8012], ["O", 0.5863, 0.5738, 0.7096], ["O", 0.4339, 0.7626, 0.7536], ["N", 0.8833, 0.6902, 0.6174], ["Ga", 0.6837, 0.128, 0.9377], ["Si", 0.55, 0.5259, 0.7986], ["Ga", 0.4752, 0.8072, 0.7923], ["N", 0.9844, 0.6207, 0.8104], ["Ga", 0.3346, 0.0071, 0.949], ["O", 0.0607, 0.3358, 0.6839], ["Ga", 0.6094, 0.9165, 0.8837], ["O", 0.8232, 0.0339, 0.656], ["O", 0.4313, 0.6063, 0.9156], ["O", 0.3435, 0.6538, 0.9606], ["Ga", 0.4939, 0.3344, 0.9482], ["Ga", 0.6165, 0.7314, 0.6864], ["O", 0.3163, 0.4651, 0.8717], ["N", 0.1116, 0.4349, 0.9155], ["Si", 0.3333, 0.9048, 0.8891], ["O", 0.1459, 0.1684, 0.6576], ["Ga", 0.4728, 0.615, 0.6379], ["Ga", 0.9446, 0.4796, 0.7849], ["Si", 0.0399, 0.8423, 0.6273], ["Ga", 0.8241, 0.4702, 0.9428], ["Si", 0.9306, 0.6347, 0.8873], ["Ga", 0.6835, 0.042, 0.6298], ["O", 0.339, 0.1779, 0.8599], ["O", 0.3409, 0.0615, 0.66], ["O", 0.5338, 0.4954, 0.7658], ["O", 0.9822, 0.549, 0.709], ["Ga", 0.1775, 0.3349, 0.8935], ["Si", 0.9289, 0.1091, 0.8535], ["Ga", 0.0505, 0.9573, 0.7926], ["Ga", 0.1885, 0.0108, 0.8483], ["O", 0.9229, 0.7646, 0.7118]]}, "structure_after_r2scan": {"lattice_angstrom": [[9.567, 5.524, 0.0], [-9.567, 5.524, 0.0], [0.0, 0.0, 48.809]], "sites_fractional": [["Ga", 0.0012, 0.5011, 0.5733], ["Ga", 0.1728, 0.8364, 0.574], ["Ga", 0.9978, 0.9947, 0.5762], ["Ga", 0.1646, 0.3301, 0.5755], ["Ga", 0.338, 0.6643, 0.5751], ["Ga", 0.3345, 0.1708, 0.5735], ["Ga", 0.4965, 0.4954, 0.5766], ["Ga", 0.6673, 0.8396, 0.5744], ["Ga", 0.5035, 0.0009, 0.5727], ["Ga", 0.6687, 0.3371, 0.575], ["Ga", 0.8415, 0.6697, 0.5772], ["Ga", 0.8385, 0.1695, 0.574], ["N", 0.1723, 0.6685, 0.5618], ["N", 0.3372, 0.0041, 0.5612], ["N", 0.1633, 0.1627, 0.5619], ["N", 0.3316, 0.4965, 0.5618], ["N", 0.4995, 0.8318, 0.5609], ["N", 0.5014, 0.3355, 0.5613], ["N", 0.6685, 0.6671, 0.5647], ["N", 0.8369, 0.0009, 0.5612], ["N", 0.671, 0.1699, 0.5616], ["N", 0.8365, 0.5046, 0.5612], ["N", 0.0038, 0.8337, 0.5616], ["N", 0.0032, 0.3359, 0.5614], ["Ga", 0.1678, 0.667, 0.5217], ["Ga", 0.3336, 0.0007, 0.5213], ["Ga", 0.1655, 0.1657, 0.5219], ["Ga", 0.3329, 0.4992, 0.522], ["Ga", 0.4997, 0.8326, 0.5213], ["Ga", 0.5005, 0.3342, 0.5217], ["Ga", 0.6671, 0.6661, 0.523], ["Ga", 0.8344, 0.0002, 0.5216], ["Ga", 0.6678, 0.1679, 0.5217], ["Ga", 0.8336, 0.5012, 0.5217], ["Ga", 0.9999, 0.8333, 0.5219], ["Ga", 0.0009, 0.3337, 0.5216], ["N", 0.0, 0.5, 0.5085], ["N", 0.1667, 0.8333, 0.5085], ["N", 0.0, 0.0, 0.5085], ["N", 0.1667, 0.3333, 0.5085], ["N", 0.3333, 0.6667, 0.5085], ["N", 0.3333, 0.1667, 0.5085], ["N", 0.5, 0.5, 0.5085], ["N", 0.6667, 0.8333, 0.5085], ["N", 0.5, 0.0, 0.5085], ["N", 0.6667, 0.3333, 0.5085], ["N", 0.8333, 0.6667, 0.5085], ["N", 0.8333, 0.1667, 0.5085], ["Ga", 0.0, 0.5, 0.4684], ["Ga", 0.1667, 0.8333, 0.4684], ["Ga", 0.0, 0.0, 0.4684], ["Ga", 0.1667, 0.3333, 0.4684], ["Ga", 0.3333, 0.6667, 0.4684], ["Ga", 0.3333, 0.1667, 0.4684], ["Ga", 0.5, 0.5, 0.4684], ["Ga", 0.6667, 0.8333, 0.4684], ["Ga", 0.5, 0.0, 0.4684], ["Ga", 0.6667, 0.3333, 0.4684], ["Ga", 0.8333, 0.6667, 0.4684], ["Ga", 0.8333, 0.1667, 0.4684], ["N", 0.1667, 0.6667, 0.4553], ["N", 0.3333, 1.0, 0.4553], ["N", 0.1667, 0.1667, 0.4553], ["N", 0.3333, 0.5, 0.4553], ["N", 0.5, 0.8333, 0.4553], ["N", 0.5, 0.3333, 0.4553], ["N", 0.6667, 0.6667, 0.4553], ["N", 0.8333, 1.0, 0.4553], ["N", 0.6667, 0.1667, 0.4553], ["N", 0.8333, 0.5, 0.4553], ["N", 0.0, 0.8333, 0.4553], ["N", 1.0, 0.3333, 0.4553], ["Ga", 0.1667, 0.6667, 0.4152], ["Ga", 0.3333, 1.0, 0.4152], ["Ga", 0.1667, 0.1667, 0.4152], ["Ga", 0.3333, 0.5, 0.4152], ["Ga", 0.5, 0.8333, 0.4152], ["Ga", 0.5, 0.3333, 0.4152], ["Ga", 0.6667, 0.6667, 0.4152], ["Ga", 0.8333, 1.0, 0.4152], ["Ga", 0.6667, 0.1667, 0.4152], ["Ga", 0.8333, 0.5, 0.4152], ["Ga", 0.0, 0.8333, 0.4152], ["Ga", 1.0, 0.3333, 0.4152], ["N", 0.0, 0.5, 0.4021], ["N", 0.1667, 0.8333, 0.4021], ["N", 0.0, 0.0, 0.4021], ["N", 0.1667, 0.3333, 0.4021], ["N", 0.3333, 0.6667, 0.4021], ["N", 0.3333, 0.1667, 0.4021], ["N", 0.5, 0.5, 0.4021], ["N", 0.6667, 0.8333, 0.4021], ["N", 0.5, 0.0, 0.4021], ["N", 0.6667, 0.3333, 0.4021], ["N", 0.8333, 0.6667, 0.4021], ["N", 0.8333, 0.1667, 0.4021], ["Ga", 0.0, 0.5, 0.362], ["Ga", 0.1667, 0.8333, 0.362], ["Ga", 0.0, 0.0, 0.362], ["Ga", 0.1667, 0.3333, 0.362], ["Ga", 0.3333, 0.6667, 0.362], ["Ga", 0.3333, 0.1667, 0.362], ["Ga", 0.5, 0.5, 0.362], ["Ga", 0.6667, 0.8333, 0.362], ["Ga", 0.5, 0.0, 0.362], ["Ga", 0.6667, 0.3333, 0.362], ["Ga", 0.8333, 0.6667, 0.362], ["Ga", 0.8333, 0.1667, 0.362], ["N", 0.1667, 0.6667, 0.3489], ["N", 0.3333, 1.0, 0.3489], ["N", 0.1667, 0.1667, 0.3489], ["N", 0.3333, 0.5, 0.3489], ["N", 0.5, 0.8333, 0.3489], ["N", 0.5, 0.3333, 0.3489], ["N", 0.6667, 0.6667, 0.3489], ["N", 0.8333, 1.0, 0.3489], ["N", 0.6667, 0.1667, 0.3489], ["N", 0.8333, 0.5, 0.3489], ["N", 0.0, 0.8333, 0.3489], ["N", 1.0, 0.3333, 0.3489], ["H", 0.3333, 1.0, 0.328], ["H", 0.1667, 0.1667, 0.328], ["H", 0.3333, 0.5, 0.328], ["H", 0.5, 0.8333, 0.328], ["H", 0.6667, 0.6667, 0.328], ["H", 0.6667, 0.1667, 0.328], ["H", 0.8333, 0.5, 0.328], ["H", 0.0, 0.8333, 0.328], ["H", 1.0, 0.3333, 0.328], ["Ga", 0.995, 0.4992, 0.0015], ["Ga", 0.1641, 0.835, 0.9991], ["Ga", 0.9963, 0.9957, 0.9983], ["Ga", 0.1602, 0.3297, 0.001], ["Ga", 0.3278, 0.6656, 0.9989], ["Ga", 0.3292, 0.1677, 0.0006], ["Ga", 0.4975, 0.4989, 0.0022], ["Ga", 0.6662, 0.8316, 0.0009], ["Ga", 0.5028, 0.0052, 0.9986], ["Ga", 0.6651, 0.3363, 0.0011], ["Ga", 0.8329, 0.6636, 0.9985], ["Ga", 0.8322, 0.1631, 0.0005], ["N", 0.1647, 0.6679, 0.0124], ["N", 0.3345, 0.0005, 0.0126], ["N", 0.161, 0.1631, 0.0136], ["N", 0.3287, 0.4994, 0.013], ["N", 0.4979, 0.8344, 0.0117], ["N", 0.4971, 0.3325, 0.0141], ["N", 0.6673, 0.6656, 0.0132], ["N", 0.8317, 0.9972, 0.0133], ["N", 0.6673, 0.1687, 0.0127], ["N", 0.8304, 0.5006, 0.0142], ["N", 0.997, 0.831, 0.0128], ["N", 0.9954, 0.3319, 0.0139], ["Ga", 0.1668, 0.6675, 0.0528], ["Ga", 0.3336, 0.9999, 0.0527], ["Ga", 0.1655, 0.1656, 0.0532], ["Ga", 0.3322, 0.4999, 0.0532], ["Ga", 0.4996, 0.8338, 0.0525], ["Ga", 0.4995, 0.3329, 0.0537], ["Ga", 0.668, 0.6668, 0.0532], ["Ga", 0.834, 0.9997, 0.0531], ["Ga", 0.6667, 0.1668, 0.053], ["Ga", 0.8329, 0.5007, 0.0535], ["Ga", 0.9994, 0.8331, 0.0526], ["Ga", 0.9993, 0.333, 0.0535], ["N", 0.0, 0.5, 0.0663], ["N", 0.1667, 0.8333, 0.0663], ["N", 0.0, 0.0, 0.0663], ["N", 0.1667, 0.3333, 0.0663], ["N", 0.3333, 0.6667, 0.0663], ["N", 0.3333, 0.1667, 0.0663], ["N", 0.5, 0.5, 0.0663], ["N", 0.6667, 0.8333, 0.0663], ["N", 0.5, 0.0, 0.0663], ["N", 0.6667, 0.3333, 0.0663], ["N", 0.8333, 0.6667, 0.0663], ["N", 0.8333, 0.1667, 0.0663], ["Ga", 0.0, 0.5, 0.1064], ["Ga", 0.1667, 0.8333, 0.1064], ["Ga", 0.0, 0.0, 0.1064], ["Ga", 0.1667, 0.3333, 0.1064], ["Ga", 0.3333, 0.6667, 0.1064], ["Ga", 0.3333, 0.1667, 0.1064], ["Ga", 0.5, 0.5, 0.1064], ["Ga", 0.6667, 0.8333, 0.1064], ["Ga", 0.5, 0.0, 0.1064], ["Ga", 0.6667, 0.3333, 0.1064], ["Ga", 0.8333, 0.6667, 0.1064], ["Ga", 0.8333, 0.1667, 0.1064], ["N", 0.1667, 0.6667, 0.1195], ["N", 0.3333, 1.0, 0.1195], ["N", 0.1667, 0.1667, 0.1195], ["N", 0.3333, 0.5, 0.1195], ["N", 0.5, 0.8333, 0.1195], ["N", 0.5, 0.3333, 0.1195], ["N", 0.6667, 0.6667, 0.1195], ["N", 0.8333, 1.0, 0.1195], ["N", 0.6667, 0.1667, 0.1195], ["N", 0.8333, 0.5, 0.1195], ["N", 0.0, 0.8333, 0.1195], ["N", 1.0, 0.3333, 0.1195], ["Ga", 0.1667, 0.6667, 0.1596], ["Ga", 0.3333, 1.0, 0.1596], ["Ga", 0.1667, 0.1667, 0.1596], ["Ga", 0.3333, 0.5, 0.1596], ["Ga", 0.5, 0.8333, 0.1596], ["Ga", 0.5, 0.3333, 0.1596], ["Ga", 0.6667, 0.6667, 0.1596], ["Ga", 0.8333, 1.0, 0.1596], ["Ga", 0.6667, 0.1667, 0.1596], ["Ga", 0.8333, 0.5, 0.1596], ["Ga", 0.0, 0.8333, 0.1596], ["Ga", 1.0, 0.3333, 0.1596], ["N", 0.0, 0.5, 0.1727], ["N", 0.1667, 0.8333, 0.1727], ["N", 0.0, 0.0, 0.1727], ["N", 0.1667, 0.3333, 0.1727], ["N", 0.3333, 0.6667, 0.1727], ["N", 0.3333, 0.1667, 0.1727], ["N", 0.5, 0.5, 0.1727], ["N", 0.6667, 0.8333, 0.1727], ["N", 0.5, 0.0, 0.1727], ["N", 0.6667, 0.3333, 0.1727], ["N", 0.8333, 0.6667, 0.1727], ["N", 0.8333, 0.1667, 0.1727], ["Ga", 0.0, 0.5, 0.2128], ["Ga", 0.1667, 0.8333, 0.2128], ["Ga", 0.0, 0.0, 0.2128], ["Ga", 0.1667, 0.3333, 0.2128], ["Ga", 0.3333, 0.6667, 0.2128], ["Ga", 0.3333, 0.1667, 0.2128], ["Ga", 0.5, 0.5, 0.2128], ["Ga", 0.6667, 0.8333, 0.2128], ["Ga", 0.5, 0.0, 0.2128], ["Ga", 0.6667, 0.3333, 0.2128], ["Ga", 0.8333, 0.6667, 0.2128], ["Ga", 0.8333, 0.1667, 0.2128], ["N", 0.1667, 0.6667, 0.226], ["N", 0.3333, 1.0, 0.226], ["N", 0.1667, 0.1667, 0.226], ["N", 0.3333, 0.5, 0.226], ["N", 0.5, 0.8333, 0.226], ["N", 0.5, 0.3333, 0.226], ["N", 0.6667, 0.6667, 0.226], ["N", 0.8333, 1.0, 0.226], ["N", 0.6667, 0.1667, 0.226], ["N", 0.8333, 0.5, 0.226], ["N", 0.0, 0.8333, 0.226], ["N", 1.0, 0.3333, 0.226], ["H", 0.3333, 1.0, 0.2469], ["H", 0.1667, 0.1667, 0.2469], ["H", 0.3333, 0.5, 0.2469], ["H", 0.5, 0.8333, 0.2469], ["H", 0.6667, 0.6667, 0.2469], ["H", 0.6667, 0.1667, 0.2469], ["H", 0.8333, 0.5, 0.2469], ["H", 0.0, 0.8333, 0.2469], ["H", 1.0, 0.3333, 0.2469], ["O", 0.5046, 0.0024, 0.6106], ["Ga", 0.1335, 0.144, 0.6953], ["Ga", 0.8748, 0.8762, 0.8766], ["Ga", 0.3373, 0.1993, 0.8969], ["N", 0.3463, 0.86, 0.8076], ["O", 0.7842, 0.9853, 0.8676], ["O", 0.5154, 0.7541, 0.8691], ["O", 0.989, 0.2612, 0.8726], ["Ga", 0.2916, 0.7088, 0.6841], ["Ga", 0.1752, 0.664, 0.6248], ["O", 0.0055, 0.5205, 0.6113], ["O", 0.9689, 0.537, 0.8735], ["N", 0.1439, 0.5632, 0.7786], ["O", 0.1206, 0.759, 0.7398], ["Si", 0.6202, 0.4465, 0.888], ["Ga", 0.2959, 0.2984, 0.6323], ["N", 0.1993, 0.0007, 0.8112], ["O", 0.4334, 0.4038, 0.8173], ["N", 0.1781, 0.1979, 0.9095], ["Si", 0.9575, 0.6643, 0.7266], ["N", 0.6548, 0.6838, 0.6537], ["O", 0.6838, 0.9875, 0.9193], ["O", 0.1927, 0.0188, 0.7054], ["O", 0.2922, 0.3092, 0.7085], ["Si", 0.6859, 0.2643, 0.6746], ["O", 0.487, 0.1528, 0.8126], ["Ga", 0.9902, 0.3406, 0.9456], ["N", 0.8208, 0.3126, 0.9233], ["O", 0.5112, 0.0425, 0.9598], ["Ga", 0.1519, 0.1624, 0.9464], ["O", 0.6259, 0.3751, 0.8598], ["N", 0.5077, 0.3339, 0.911], ["Ga", 0.7774, 0.141, 0.7949], ["O", 0.588, 0.5727, 0.8816], ["Ga", 0.2294, 0.6488, 0.747], ["O", 0.0261, 0.0475, 0.8581], ["Ga", 0.7285, 0.8283, 0.7933], ["N", 0.8821, 0.8678, 0.8123], ["O", 0.7321, 0.7932, 0.7501], ["O", 0.8547, 0.6538, 0.9606], ["O", 0.6631, 0.8131, 0.9625], ["Si", 0.3525, 0.018, 0.7988], ["O", 0.4435, 0.7139, 0.6693], ["O", 0.1191, 0.2992, 0.964], ["O", 0.494, 0.9997, 0.879], ["O", 0.6796, 0.3695, 0.6111], ["Ga", 0.614, 0.8767, 0.7439], ["Ga", 0.1667, 0.7097, 0.8042], ["O", 0.3247, 0.0304, 0.9117], ["O", 0.2581, 0.5837, 0.7125], ["O", 0.972, 0.4788, 0.9644], ["Ga", 0.8126, 0.9558, 0.9408], ["O", 0.6654, 0.8687, 0.612], ["O", 0.3541, 0.027, 0.7649], ["O", 0.2829, 0.8574, 0.6935], ["N", 0.0608, 0.9948, 0.7558], ["Ga", 0.2387, 0.4293, 0.6931], ["Si", 0.46, 0.6027, 0.8821], ["Ga", 0.9427, 0.3863, 0.8919], ["O", 0.6629, 0.9028, 0.7069], ["O", 0.8507, 0.1634, 0.6116], ["O", 0.3316, 0.6553, 0.6138], ["N", 0.9772, 0.9593, 0.6167], ["Ga", 0.8351, 0.502, 0.627], ["Ga", 0.9881, 0.4587, 0.6809], ["O", 0.9504, 0.0615, 0.7084], ["Ga", 0.1993, 0.9584, 0.7442], ["Ga", 0.4818, 0.2861, 0.8346], ["Ga", 0.7834, 0.8149, 0.6306], ["Ga", 0.8673, 0.6924, 0.825], ["Ga", 0.9906, 0.1322, 0.6328], ["O", 0.442, 0.4701, 0.6133], ["O", 0.6214, 0.1361, 0.6534], ["O", 0.4977, 0.5021, 0.964], ["Ga", 0.8095, 0.0824, 0.6917], ["O", 0.8234, 0.1393, 0.9623], ["O", 0.6573, 0.3606, 0.9635], ["N", 0.187, 0.8464, 0.614], ["N", 0.6651, 0.959, 0.7808], ["O", 0.0738, 0.8584, 0.6606], ["O", 0.8257, 0.409, 0.6604], ["Ga", 0.5041, 0.6592, 0.9493], ["O", 0.3105, 0.7911, 0.9093], ["O", 0.8221, 0.3027, 0.7806], ["O", 0.8576, 0.862, 0.9143], ["N", 0.9884, 0.9862, 0.9589], ["O", 0.141, 0.6088, 0.6607], ["N", 0.8885, 0.7298, 0.8634], ["Ga", 0.2551, 0.6247, 0.9241], ["Ga", 0.6707, 0.5944, 0.7441], ["Ga", 0.915, 0.9066, 0.7321], ["O", 0.58, 0.3159, 0.6856], ["O", 0.774, 0.5303, 0.905], ["O", 0.2134, 0.8905, 0.8676], ["Ga", 0.4789, 0.4007, 0.6917], ["O", 0.0189, 0.7264, 0.9138], ["O", 0.372, 0.4391, 0.6634], ["Ga", 0.3665, 0.0296, 0.6258], ["O", 0.1434, 0.2889, 0.6129], ["Si", 0.2198, 0.9435, 0.679], ["N", 0.3271, 0.1785, 0.9617], ["O", 0.7679, 0.2216, 0.6976], ["Ga", 0.9799, 0.8193, 0.9405], ["O", 0.698, 0.5845, 0.8074], ["O", 0.8298, 0.5838, 0.7487], ["O", 0.8871, 0.1508, 0.8237], ["O", 0.1721, 0.8618, 0.9615], ["O", 0.3368, 0.1722, 0.6118], ["O", 0.5374, 0.6895, 0.8008], ["O", 0.5765, 0.5751, 0.7094], ["O", 0.4267, 0.7715, 0.7528], ["N", 0.881, 0.6911, 0.6178], ["Ga", 0.6828, 0.1357, 0.9377], ["Si", 0.5401, 0.5325, 0.7988], ["Ga", 0.4671, 0.8144, 0.7916], ["N", 0.9794, 0.6265, 0.8106], ["Ga", 0.3333, 0.0154, 0.9487], ["O", 0.0567, 0.34, 0.683], ["Ga", 0.6065, 0.9272, 0.8838], ["O", 0.8188, 0.0346, 0.6557], ["O", 0.4286, 0.6188, 0.9154], ["O", 0.341, 0.6605, 0.9609], ["Ga", 0.4906, 0.3424, 0.9478], ["Ga", 0.6099, 0.7336, 0.6867], ["O", 0.3135, 0.4761, 0.8717], ["N", 0.1099, 0.4464, 0.9153], ["Si", 0.3322, 0.9175, 0.8896], ["O", 0.1423, 0.1698, 0.6576], ["Ga", 0.4693, 0.6143, 0.6384], ["Ga", 0.9489, 0.4821, 0.7869], ["Si", 0.0367, 0.843, 0.6277], ["Ga", 0.8207, 0.4774, 0.9423], ["Si", 0.9256, 0.6433, 0.8871], ["Ga", 0.6818, 0.0457, 0.6299], ["O", 0.3323, 0.1853, 0.8595], ["O", 0.338, 0.0627, 0.6603], ["O", 0.5234, 0.499, 0.766], ["O", 0.9713, 0.5497, 0.7092], ["Ga", 0.1738, 0.3449, 0.8931], ["Si", 0.9254, 0.1185, 0.8533], ["Ga", 0.0422, 0.9635, 0.7925], ["Ga", 0.1828, 0.0158, 0.8482], ["O", 0.9167, 0.7698, 0.7109]]}, "definitions": "The barrier for holes is the channel's valence edge less the insulator's, and that for electrons is the insulator's conduction edge less the channel's. By our own rule, the glass's valence edge passes over one filled level for every 20 anions, which in oxides usually puts it 0.2 to 0.7 eV under the highest, and with nitrogen can put it further. Its conduction edge passes over up to as many empty levels that are spread over fewer than ten atoms.", "run_times": ["r²SCAN and HSE06 on the channel's crystal (4 atoms): 11 s on 16 vCPUs (Intel Xeon).", "melt, quench and vibrations of the glass with PET-MAD, 6 runs (125 atoms): 1,916 to 2,799 s each on 4 vCPUs (AMD EPYC).", "r²SCAN relaxation of the glass in the DFT code, 6 runs (125 atoms): 270 to 774 s each on 16 vCPUs (AMD EPYC, Intel Xeon).", "levels of the glass in the DFT code, once with HSE06 and twice with dielectric-dependent PBE0, 6 runs (125 atoms): 382 to 780 s each on 16 vCPUs (AMD EPYC).", "melt and quench of the insulator on the channel with PET-MAD, 10 runs (311 atoms): 1,179 to 1,653 s each on 16 vCPUs (AMD EPYC).", "r²SCAN relaxation of the stack in the DFT code, 10 runs (401 atoms): 376 to 906 s each on 16 vCPUs (AMD EPYC, Intel Xeon)."]}